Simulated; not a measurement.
{"formula": "NaAgIrCl6", "space_group": "P-31c", "property": "band gap", "method": {"name": "HSE06, without phonons or spin–orbit coupling", "program": "The DFT code (and the DFT code for the ground state's spin–orbit coupling)", "known_error": "In our one test on a magnet of a 4d or 5d metal HSE06's gap was about 2 eV wider than the measured one, and in 44 magnetic insulators of 3d metals it missed by 0.7 eV on average."}, "notes": ["The least direct gap is taken within one spin.", "HSE06 with spin–orbit coupling isn't set up here for magnets.", "Spin–orbit coupling, which is left out, may change this gap.", "An atomic sphere holds only a third to three quarters of a 4d or 5d ion's spin.", "The remaining notes are on the crystal's structure and ground state.", "The ground state's two gaps alone don't show whether spin–orbit coupling has inverted the bands.", "Without a U, r²SCAN can turn an insulating oxide or halide with moments into a metal.", "The magnetic orders were compared without spin–orbit coupling, which is strong on Ir, and can change which is lowest.", "r²SCAN can give a metal moments that are too large, or that the real one lacks, and can choose the wrong order."], "caution": "The crystal's structure or ground state is in some doubt; see the notes after the results.", "structure": {"cell": {"a": 6.536, "c": 11.193}, "sites": [["Na", "2c", "1/3", "2/3", 0.25], ["Ag", "2b", 0, 0, 0], ["Ir", "2d", "2/3", "1/3", 0.25], ["Cl", "12i", 0.0428, 0.3758, 0.628]], "relaxed_in": "r²SCAN", "starting_structure": "a calculated one from the Alexandria database"}, "values": {"band_gap_eV": 0.83, "gap_type": "indirect, but nearly direct", "valence_top_at": "M", "conduction_bottom_at": "Γ", "least_direct_gap_eV": 0.85, "least_direct_gap_at": "Γ", "band_gap_with_spin_orbit_eV": null, "sizes_of_the_largest_moments_within_atomic_spheres_μB": {"Ir": 0.61}}, "ground_state": {"method": "r²SCAN", "program": "The DFT code, and the DFT code for spin–orbit coupling, in r²SCAN's locally collinear form", "energy_above_hull_meV_per_atom": 34, "band_gap_eV": 0.0, "band_gap_with_spin_orbit_eV": 0.23, "magnetic_order": "ferromagnetic"}, "notes_on_the_results": {"notes": ["Both edges belong to the minority spin.", "The structure was relaxed as a metal's, since r²SCAN leaves it no gap.", "The remaining notes are on the crystal's structure and ground state.", "The Ir ions lie on a symmetry axis and, by a rough count from the net moment, may have their d level partly filled. Uniform strains that split it led to no clearly lower state, but no run started from a Jahn–Teller distortion that alternates from ion to ion. So r²SCAN could have missed a gap that needs such a distortion, or an order of the orbitals or charges.", "Spin–orbit coupling takes the ground state's largest spin moment from 0.45 to 0.10 μB.", "The run with the coupling has a gap of 0.23 eV, and the ground state has none without it, where one under 0.05 eV counts as none.", "With spin–orbit coupling, Ir's spin density can point many ways within each atom, and r²SCAN has no unique form for that. The run with it takes the locally collinear form, which follows the spin's direction at each point. The gap and Ir's spin can depend strongly on that choice, and on the code. The projected form, which is the DFT code's default and takes only the spin along one axis, tends to give narrower gaps, and the multicollinear form wider ones. None is known to be the most accurate."]}, "run_times": {"this_property": ["HSE06 single point with band energies, 2 runs (18 atoms, 48 k-points, spin-polarised): 2.0 min (bands at 11 k-points) and 2.1 min (bands at 3 k-points) on 16 vCPUs (Intel Xeon).", "HSE06 single point with band energies (18 atoms, 48 k-points, bands at 11 k-points, spin-polarised): 2.3 min on 32 vCPUs (Intel Xeon).", "PBEsol+U single point, 6 runs (18 atoms, 12 k-points, spin-polarised): 13 to 19 s each on 4 vCPUs (Intel Xeon), summing to 1.8 min.", "PBEsol+U search for the lowest filling of the orbitals (18 atoms, 12 k-points, spin-polarised, light settings): 2.5 min on 4 vCPUs (Intel Xeon).", "Together these used 2.6 vCPU-hours."]}}